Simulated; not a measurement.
{"what": "Modifying a surface, as before an etch: added H, on bare Mo(110)", "coverage": "24 H atoms in the cell, which is 28.6 per nm², or 2 for each (1×1) cell of the unreconstructed face", "series": "The coverage changes, through 1, 3, 4, 6, 9, 12, 18 and 24 in the cell.", "method": "Plane-wave PAW DFT in our DFT code, with a smooth cutoff centred on 570 eV, a shifted 4×4 mesh, a dipole correction, and Gaussian smearing of 0.2 eV, extrapolated to zero. Slabs and gases were relaxed in r²SCAN+rVV10. RPBE and rev-vdW-DF2 are single points on the r²SCAN+rVV10 structures and lattice, and of those only rev-vdW-DF2 has dispersion. The cell keeps the untreated lattice, so a modified layer can be strained. Energies have no zero-point, thermal or spin–orbit terms, and none is a barrier. Each slab's energy had a search for lower electronic states, spin-polarised ones included. Each gas is the lowest of a few shapes, in each functional's own lowest spin, which needn't be the measured ground state.", "starting_surface": "Mo₆₀, over 83.9 Å². The slab was cut from the bulk crystal, with 5 atomic layers. The lowest 2 are held at the bulk's places.", "search": "Basin hopping with short anneals, on the learned potentials PET-MAD-XS and PET-MAD-S (1.6), which have no spin, tried 26,161 structures, with the added atoms on the surface, in its bonds and beneath it. From the lowest, 400 more were tried on another learned potential. In at least one round the lowest there didn't count, as part of its layer had come off or stood too high. The lowest structures on like materials and with other added elements were also tried here, first on a learned potential. The surface's own atoms could move, but none was added or lost. A structure didn't count if a molecule had come off (but for a hydride that hydrogen bonds hold), if two like added atoms had bonded, if one lay among the held atoms, or if it stood over 6 Å above the starting top. DFT calculated 20 of them and relaxed 9, with PET-MAD-S choosing the optimiser's steps. DFT ranked them without spin, apart from the few that had a search for lower states. The lowest in this cell needn't be the real surface's form, nor one that it can reach.", "known_errors": "This kind's check against measurements passed for structures, and missed for energies and levels. In r²SCAN+rVV10, 25 bond lengths of adatoms on metals, Si and Ge were off by a mean 1.3% (0.03 Å), and the commonest site was right in all 30 layers, though for I on Ni(100) the lowest structure was a rebuilt one, and not the measured overlayer. It overbound H, O, Cl and I on metals by a mean 12% of the bond to the free atom (0.41 eV in 14 cases, against a mark of 8%), and by 28% in the four with a halogen. On those 14, rev-vdW-DF2 erred by 12% and RPBE by 5%. They take the lowest calculated coverage, which can be below the measured one. In r²SCAN+rVV10, eight changes of a work function, ionisation energy or electron affinity were off by a mean 38% (0.51 eV, against a mark of 25%), and 11 of 12 measured signs were right. The largest error was 87% (2.6 eV), for O on diamond, where the search found a rebuilt layer that the real surface needn't have. Against nine measured enthalpies of reactions among main-group gases, the bare electronic energies were off by a mean 2% (0.16 eV) in r²SCAN+rVV10, 8% in RPBE, 5% in rev-vdW-DF2 and 2% in HSE06. Against four of tungsten's fluorides, which also lack spin–orbit coupling, r²SCAN+rVV10 overbound by a mean 7% (0.9 eV). Removal energies haven't been checked against measurements, and aren't etch rates. They can jump by several eV between coverages, with how well the hole heals. Of about 1,600 whose remaining atoms another calculation also reached, a fifth were over 10% lower with the rest in its lowest known form. RPBE's removal energies can be far below the others'. In one test each on Si, TiN and HfO₂, relaxing the slabs in RPBE at its own volume raised them by 1, 5 and 19% (up to 0.65 eV), which closed under a fifth of that difference. A second search, twice as hard and from another seed, ended over 0.05 eV a cell above or below the first in 3 of 78 plain overlayers, and in 33 of 76 rebuilt layers. Those 33 differed by a median 3% of the mean reaction energy (0.04 eV), and four by over 10%. On the same structures and one k-point, VASP differed from our DFT code by a mean 0.7% in both 173 reaction energies (0.01 eV) and 100 removal energies (0.03 eV). Lower structures can still have been missed. A rebuilt layer's shift of levels depends on the structure that its search ended in, which all the methods share. In 76 such layers a second search moved it by a mean 22% (0.24 eV) in r²SCAN+rVV10, and by up to 2 eV, with a change of sign. It moved 78 plain overlayers' shifts by a mean 4%, and seven of those by 0.05 to 0.5 eV. We relaxed two coverages of F on this face again in r²SCAN+rVV10, on a slab with two more free layers. That moved their mean energies from F₂ by under 1%, and their changes of the work function by at most 0.07 eV (3%).", "lowest_structure_in_r²SCAN+rVV10": "Back bonds broken in the cell: 4. Added atoms that lie beneath a neighbour: 4. Atoms other than H, N, O, S and halogens that lie over 1.2 Å from the starting places that they best match: 1 Mo (up to 1.5 Å). DFT also reached a lower structure, which doesn't count, as there added atoms have paired up. The lowest that doesn't count lies 0.07 eV a cell below this one (under 1% of the first reaction's size).", "reaction_energies_eV (negative is downhill)": [{"reaction": "1/2 H₂(g) → H(surface)", "mean_from_the_starting_surface": {"r²SCAN+rVV10": -0.36, "RPBE": -0.15, "rev-vdW-DF2": -0.29}, "methods_on_its_sign": "they agree", "mean_from_18_to_24_in_the_cell": {"r²SCAN+rVV10": 0.19, "RPBE": 0.36, "rev-vdW-DF2": 0.23}}, {"reaction": "H(g) → H(surface)", "mean_from_the_starting_surface": {"r²SCAN+rVV10": -2.69, "RPBE": -2.44, "rev-vdW-DF2": -2.72}, "methods_on_its_sign": "they agree"}], "taking_off_an_atom": {"about": "The energy to take one atom of the surface into the gas, alone or with ligands from within 5 Å. PET-MAD-S ranked up to 12 unlike atoms that have enough within that reach, mostly with only their own and the nearest others, and DFT relaxed what the easiest of those left behind. That had no further search, so each value is an upper bound on its reaction's energy in this cell. A lone atom was taken from a modified site. Bonds and moves are net changes, since a like atom can drop into the hole. Only these products were tried.", "from_this_surface": [{"leaves_as": "MoH₂(g)", "its_unpaired_electrons_in_r²SCAN+rVV10": 4, "energy_eV": {"r²SCAN+rVV10": 5.71, "RPBE": 4.89, "rev-vdW-DF2": 6.13}, "methods_on_the_sign": "they agree", "bonds_cut": {"Mo–Mo": 4, "Mo–H": 5}, "net_bonds_gained_by_the_rest": {"Mo–H": 1}, "its_ligands": "It had 2 of its 2 ligands already.", "atoms_tried": 12, "largest_move_of_the_rest_Å": 1.12}], "from_the_starting_surface": [{"leaves_as": "Mo(g)", "its_unpaired_electrons_in_r²SCAN+rVV10": 6, "energy_eV": {"r²SCAN+rVV10": 7.62, "RPBE": 7.07, "rev-vdW-DF2": 8.24}, "methods_on_the_sign": "they agree", "bonds_cut": {"Mo–Mo": 6}, "atoms_tried": 1, "largest_move_of_the_rest_Å": 0.08}]}, "the_modified_layer": {"about": "All in r²SCAN+rVV10, as means over each group. For the surface's own atoms, two numbers are the values before and after the modification. Bonds are judged by distance. A back bond joins two of the starting surface's atoms, other than H and terminal groups, and counts as broken once it's 25% longer or another atom has gone into it. ICOHP (more negative for a stronger covalent bond, and not a bond energy) and the bond order ICOBI come from our DFT code's own, still provisional projection, and compare only between bonds of the same elements. Bader's charges are left out where their basins are in doubt. Löwdin's depend on the projection, and show only trends.", "added_atoms": [{"atoms": "9 H, bonded to 2 Mo", "height_over_those_Å": 1.15, "Bader_charge_e": -0.36, "Löwdin_charge_e": -0.15, "H–Mo": {"length_Å": 1.861, "range_Å": [1.8, 1.94], "ICOHP_eV": -2.18, "ICOBI": 0.35}}, {"atoms": "9 H, bonded to 3 Mo", "height_over_those_Å": 0.9, "Bader_charge_e": -0.4, "Löwdin_charge_e": -0.15, "H–Mo": {"length_Å": 1.921, "range_Å": [1.84, 2.0], "ICOHP_eV": -1.69, "ICOBI": 0.24}}, {"atoms": "3 H, bonded to 4 Mo, with at least one of those over 0.6 Å above it", "height_over_those_Å": 0.09, "Bader_charge_e": -0.5, "Löwdin_charge_e": -0.16, "H–Mo": {"length_Å": 1.952, "range_Å": [1.86, 2.22], "ICOHP_eV": -1.48, "ICOBI": 0.17}}, {"atoms": "2 H, bonded to 1 Mo", "height_over_those_Å": 1.45, "Bader_charge_e": -0.17, "Löwdin_charge_e": -0.02, "H–Mo": {"length_Å": 1.669, "ICOHP_eV": -3.52, "ICOBI": 0.73}}, {"atoms": "1 H, bonded to 3 Mo, with at least one of those over 0.6 Å above it", "height_over_those_Å": 0.06, "Bader_charge_e": -0.44, "Löwdin_charge_e": -0.15, "H–Mo": {"length_Å": 1.944, "range_Å": [1.91, 1.99], "ICOHP_eV": -1.57, "ICOBI": 0.2}}], "lowest_and_highest_added_atom_over_the_starting_top_Å": [-0.86, 3.05], "mean_distance_to_the_nearest_like_added_atom_Å": {"H": 1.97}, "the_surface's_atoms": [{"atoms": "5 Mo, bonded to 1 H of the added atoms", "rise_Å": -0.03, "Bader_charge_e": [0.07, 0.14], "change_of_Löwdin_charge_e": 0.02, "back_bonds_an_atom": {"before": 8.0, "kept": 7.8, "broken": 0.2}, "kept_back_bonds": {"to": "Mo", "length_Å": [2.706, 2.749], "ICOHP_eV": [-2.05, -1.9], "ICOBI": [0.509, 0.469]}}, {"atoms": "1 Mo, bonded to 2 H of the added atoms", "rise_Å": -0.02, "Bader_charge_e": [0.07, 0.23], "change_of_Löwdin_charge_e": 0.06, "back_bonds_an_atom": {"before": 8.0, "kept": 7.0, "broken": 1.0}, "kept_back_bonds": {"to": "Mo", "length_Å": [2.714, 2.718], "ICOHP_eV": [-2.02, -2.02], "ICOBI": [0.491, 0.502]}}, {"atoms": "1 Mo, bonded to 3 H of the added atoms", "rise_Å": -0.07, "Bader_charge_e": [-0.07, 0.41], "change_of_Löwdin_charge_e": 0.23, "back_bonds_an_atom": {"before": 6.0, "kept": 6.0}, "kept_back_bonds": {"to": "Mo", "length_Å": [2.695, 2.705], "ICOHP_eV": [-2.27, -1.97], "ICOBI": [0.627, 0.504]}}, {"atoms": "6 Mo, bonded to 4 H of the added atoms", "rise_Å": 0.13, "Bader_charge_e": [-0.07, 0.55], "change_of_Löwdin_charge_e": 0.24, "back_bonds_an_atom": {"before": 6.0, "kept": 6.0}, "kept_back_bonds": {"to": "Mo", "length_Å": [2.695, 2.741], "ICOHP_eV": [-2.27, -1.84], "ICOBI": [0.627, 0.473]}}, {"atoms": "3 Mo, bonded to 5 H of the added atoms", "rise_Å": 0.15, "Bader_charge_e": [-0.07, 0.69], "change_of_Löwdin_charge_e": 0.24, "back_bonds_an_atom": {"before": 6.0, "kept": 5.7, "broken": 0.3, "new": {"Mo": 0.7}}, "kept_back_bonds": {"to": "Mo", "length_Å": [2.694, 2.766], "ICOHP_eV": [-2.27, -1.72], "ICOBI": [0.628, 0.441]}}, {"atoms": "1 Mo, bonded to 6 H of the added atoms", "rise_Å": 0.23, "Bader_charge_e": [-0.07, 0.82], "change_of_Löwdin_charge_e": 0.28, "back_bonds_an_atom": {"before": 6.0, "kept": 5.0, "broken": 1.0}, "kept_back_bonds": {"to": "Mo", "length_Å": [2.689, 2.784], "ICOHP_eV": [-2.28, -1.7], "ICOBI": [0.632, 0.438]}}, {"atoms": "1 Mo, bonded to 7 H of the added atoms", "rise_Å": 1.47, "Bader_charge_e": [-0.07, 1.14], "change_of_Löwdin_charge_e": 0.34, "back_bonds_an_atom": {"before": 6.0, "kept": 2.0, "broken": 4.0}, "kept_back_bonds": {"to": "Mo", "length_Å": [2.723, 2.75], "ICOHP_eV": [-2.23, -1.63], "ICOBI": [0.603, 0.504]}}], "broken_back_bonds_in_the_cell": 4}, "levels_eV": {"work_function_before_and_after": {"r²SCAN+rVV10": [4.66, 5.12], "RPBE": [4.38, 4.93], "rev-vdW-DF2": [4.78, 5.22]}, "its_change": {"r²SCAN+rVV10": 0.46, "RPBE": 0.55, "rev-vdW-DF2": 0.44}}, "other_structures": {"others_that_r²SCAN+rVV10_relaxed_to_within_0.01_to_0.2_eV_a_cell": 4, "some_with_other_sites_or_bonds (which needn't be the next lowest)": [{"r²SCAN+rVV10_energy_above_this_one_eV_a_cell": 0.09, "added_atoms": "10 H bonded to 3 Mo; 8 H bonded to 2 Mo; 4 H bonded to 4 Mo, with at least one of those over 0.6 Å above it; 2 H bonded to 1 Mo. Broken bonds of the surface's own: 4."}, {"r²SCAN+rVV10_energy_above_this_one_eV_a_cell": 0.59, "added_atoms": "12 H bonded to 3 Mo; 8 H bonded to 2 Mo; 4 H bonded to 1 Mo. Broken bonds of the surface's own: 0."}]}, "structure": {"about": "Relaxed in r²SCAN+rVV10, in Cartesian Å, and without its 36 deepest atoms.", "cell": [[10.428, 0.0, 0.0], [-3.792, 8.044, 0.0], [0.0, 0.0, 28.0]], "added": ["H 0.15 7.29 13.85", "H -1.30 6.72 13.59", "H 1.97 0.16 12.74", "H -0.58 5.42 12.66", "H 4.28 0.82 12.51", "H 1.45 6.88 12.37", "H 7.41 4.68 12.34", "H 4.33 3.30 12.33", "H 8.49 2.82 12.31", "H 3.34 5.26 12.30", "H 0.25 1.40 12.26", "H 6.83 7.48 11.91", "H 5.69 5.82 11.91", "H 2.55 1.97 11.89", "H 8.41 0.79 11.89", "H 6.04 2.15 11.87", "H 3.49 7.29 11.82", "H 0.17 3.31 11.79", "H 1.27 4.85 11.78", "H 5.01 0.26 10.59", "H -1.25 6.52 10.59", "H 3.20 0.45 10.31", "H 0.71 6.54 10.04", "H 5.91 4.00 9.94"], "others": ["Mo -0.41 7.16 12.27", "Mo 1.42 0.65 11.05", "Mo 4.27 1.96 11.04", "Mo 7.33 3.40 11.00", "Mo 4.49 4.61 11.00", "Mo 7.45 5.96 10.96", "Mo -0.91 2.04 10.95", "Mo 2.37 6.07 10.95", "Mo -0.42 4.82 10.88", "Mo 5.19 7.36 10.88", "Mo 6.77 0.76 10.77", "Mo 1.86 3.31 10.74", "Mo 10.42 0.00 8.70", "Mo 8.52 4.00 8.69", "Mo 8.07 1.36 8.69", "Mo 3.31 4.03 8.68", "Mo 6.17 5.39 8.68", "Mo 3.81 6.69 8.67", "Mo 5.64 2.66 8.66", "Mo 0.47 2.68 8.66", "Mo 2.83 1.33 8.66", "Mo 1.44 8.04 8.66", "Mo -1.44 6.71 8.65", "Mo 0.95 5.36 8.61"]}, "run_times": ["r²SCAN+rVV10 relaxation of the starting surface in our DFT code, with other functionals' single points (60 atoms): 2,404 s on 16 vCPUs (AMD EPYC).", "r²SCAN+rVV10 relaxations of a gas in our DFT code, with other functionals' single points, 4 runs (1 to 3 atoms): 29 to 2,319 s each on 8 vCPUs (AMD EPYC).", "relaxations with the treatment undone, on the learned potential PET-MAD-S (1.6): 27 s on 32 vCPUs (AMD EPYC).", "r²SCAN+rVV10 relaxations of the surfaces that products leave behind, in our DFT code, with other functionals' single points, 2 runs (59 to 81 atoms): 1,392 to 1,581 s each on 32 vCPUs (AMD EPYC).", "basin hopping on the learned potentials PET-MAD-XS and PET-MAD-S (1.6), 2 runs (84 atoms): 1,989 to 3,190 s each on 16 vCPUs (AMD EPYC).", "random changes to structures, with no calculation, 2 runs: 6 to 7 s each on 4 vCPUs (AMD EPYC).", "relaxations with a learned potential, and not DFT, 4 runs (84 atoms): 2 to 27 s each on one shared H100.", "r²SCAN+rVV10 relaxations of a coverage's candidates in our DFT code, with other functionals' single points (84 atoms): 6,265 s on 32 vCPUs (AMD EPYC).", "a look for atoms to remove, on the learned potential PET-MAD-S (1.6): 53 s on 32 vCPUs (AMD EPYC 9755)."]}